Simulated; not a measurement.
{"formula": "Cs2TeS2", "space_group": "Cmc2_1", "property": "band gap", "method": {"name": "HSE06, without phonons or spin–orbit coupling, but for the values that name the coupling", "program": "dft", "known_error": "In our tests on 150 semiconductors to which it gave 1 to 4 eV, HSE06 missed the measured gap by 0.3 eV on average, and was up to about 1 eV too narrow in ionic ones."}, "notes": ["The change that spin–orbit coupling makes to the gap is from HSE06 made self-consistent with it.", "Coordinates of k are in the reciprocal axes of the conventional cell."], "structure": {"cell": {"a": 7.736, "b": 11.32, "c": 8.122}, "sites": [["Cs", "4a", 0, 0.0687, 0], ["Cs", "4a", 0, 0.3979, 0.196], ["Te", "4a", 0, 0.2803, 0.6526], ["S", "8b", 0.2377, 0.3344, 0.8304]], "relaxed_in": "r²SCAN+rVV10", "starting_structure": "a calculated one, made by putting other elements into a structure from the Materials Project or the Crystallography Open Database and relaxing it with the learned potential PET-OMat"}, "values": {"band_gap_eV": 2.1, "gap_type": "direct", "valence_top_at": "zone-boundary point k = (0, 1, 0)", "conduction_bottom_at": "zone-boundary point k = (0, 1, 0)", "least_direct_gap_eV": 2.1, "band_gap_with_spin_orbit_eV": 2.06, "gap_type_with_spin_orbit": "indirect, but nearly direct", "least_direct_gap_with_spin_orbit_eV": 2.09}, "ground_state": {"method": "r²SCAN+rVV10", "program": "dft", "energy_above_hull_meV_per_atom": 0, "band_gap_eV": 1.51, "band_gap_with_spin_orbit_eV": 1.48, "magnetic_order": "none"}, "notes_on_the_results": {"notes": ["The conduction bands are as low at a point near k = (0, 0.55, 0), to within 0.01 eV."]}, "run_times": {"this_property": ["HSE06 single point with band energies, 2 runs (10 atoms): 15 s (36 k-points, bands at 6 k-points) and 28 s (16 k-points, bands at 3 k-points) on 16 vCPUs (Intel Xeon).", "HSE06+SOC single point with band energies (10 atoms, 16 k-points, bands at 3 k-points): 4.1 min on 16 vCPUs (Intel Xeon).", "Together these used 78 vCPU-minutes."]}}